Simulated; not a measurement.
{"formula": "CsCu2MoBr8", "space_group": "C2/m", "property": "magnetic ground state among collinear orders", "method": {"name": "r²SCAN+U+rVV10 (U = 2.7 eV on Mo)", "program": "dft", "known_error": "On oxides and halides with a U in our tests, it told rightly whether a magnet has a net moment or is an antiferromagnet in 158 of 184, missed measured ordered moments by 0.3 μB on average, and gave an order to 10 of 11 that really have none. Its competing phases and elements may have used any of our builds. Put on one zero, their energies agreed within 0.13 meV per atom in nine of ten, but about one magnetic run in fifty ended in another state."}, "notes": ["The moments are spins alone, and a site's is that within a sphere whose radius is about 0.4 of its atom's shortest bond. That holds only a third to three quarters of a 4d or 5d ion's spin.", "A label such as Br1 counts that element's sites, in the structure's order.", "The polarisation is averaged over about 0.1 eV.", "r²SCAN binds monovalent Cu in halides too weakly against divalent Cu and the metal, by 0.3 to 0.5 eV for each Cu atom in our tests against measurement. So it makes the real CuCl, CuBr and CuI unstable, and halides with less Cu too stable."], "caution": "Some of these results are doubtful; see the notes after them.", "structure": {"cell": {"a": 10.311, "b": 7.33, "c": 10.016, "beta": 98.11}, "sites": [["Cs", "2a", 0, 0, 0], ["Cu", "4i", 0.365, 0, 0.7026], ["Mo", "2c", 0, 0, 0.5], ["Br", "4i", 0.2496, 0, 0.4847], ["Br", "4i", 0.3346, 0, 0.9246], ["Br", "8j", 0.0251, 0.2451, 0.6915]], "relaxed_in": "r²SCAN+U+rVV10 (U = 2.7 eV on Mo)", "starting_structure": "a calculated one from the Alexandria database"}, "values": {"magnetic_order": "ferrimagnetic", "kind_of_order_is_decided_in_this_method": true, "net_moment_μB_per_formula_unit": 1.0, "magnetisation_T": 0.031, "site_moments_μB": {"Cu": -0.46, "Mo": 2.21, "Br1": -0.07, "Br2": -0.11, "Br3": -0.07}, "spin_polarisation_at_fermi_level_percent": 100, "whole_band_gap_of_the_insulating_spin_eV": 3.27, "list_of_orders": [{"order": "parallel spins on Mo with Cu opposed", "energy_meV_per_magnetic_atom": 0}, {"order": "spins opposed in none of the Mo–Mo pairs at 6.33 Å, none at 7.33 Å and all at 10.02 Å", "energy_meV_per_magnetic_atom": 5.7}, {"order": "spins opposed in half of the Mo–Mo pairs at 6.33 Å, none at 7.33 Å and all at 10.02 Å", "energy_meV_per_magnetic_atom": 38}, {"order": "spins opposed in half of the Mo–Mo pairs at 6.33 Å, all at 7.33 Å and all at 10.02 Å", "energy_meV_per_magnetic_atom": 62}, {"order": "spins opposed in all of the Mo–Mo pairs at 6.33 Å, none at 7.33 Å and none at 10.02 Å", "energy_meV_per_magnetic_atom": 68}]}, "ground_state": {"method": "r²SCAN+U+rVV10", "program": "dft", "energy_above_hull_meV_per_atom": 105}, "notes_on_the_results": {"notes": ["By their coarse meshes of k-points, the list's energies can be several meV off.", "This is the lowest state found from 16 collinear starts. The list's distances and energies, per Mo, are from rougher runs with fewer k-points, on the structure relaxed from parallel spins. With the full k-points, and relaxed only where that promised a gain, the best other state whose large spins aren't parallel lies 5.3 meV per Mo higher. The list leaves out further states, from +64 up.", "The electrons with a U may settle in several states, and this is the lowest that a search found in this cell.", "It is a half-metal, with its gap in the minority spin.", "The crystal comes out as a metal with its U, which suits insulators: a U favours moments, and an order of charges or orbitals that would open a gap can be missed."]}}